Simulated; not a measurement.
{"formula": "Fr2RbRuF6", "space_group": "Fm-3m", "property": "relaxed structure and formation energy", "method": {"name": "r²SCAN", "program": "dft", "known_error": "On oxides and halides in our tests, it missed measured formation enthalpies by 0.07 eV per atom and volumes by 1% on average."}, "notes": ["A learned potential took the relaxation's first steps, and DFT finished it. No distortion of lower symmetry was looked for, except any that an order of spins or orbitals brings, so the crystal may be unstable against one.", "The values with spin–orbit coupling rest on a further run, with no atom moved and the spins started along c. All the others leave it out.", "The hull is built from a list of measured and predicted phases of these elements, in the same method. Most of those were relaxed by a learned potential and then loosely by DFT, which in a few left the potential's cell as it was.", "The formation energy is relative to bcc Fr (a calculated form, as the solid has never been made), bcc Rb, hcp Ru and F₂ molecules.", "Our list of phases has no other structure of this formula, so none was compared.", "Nearly all the compounds of Fr from which the hull is built are copies of like elements' compounds, so a missing competing phase is likelier than usual.", "Francium has no stable isotope, so this crystal is radioactive.", "The magnetic orders were compared without spin–orbit coupling, which is strong on Ru, and can change which is lowest.", "r²SCAN can choose the wrong magnetic order, or give one to a crystal that really has none."], "caution": "Some of these results are doubtful; see the notes after them.", "structure": {"cell": {"a": 9.363}, "sites": [["Fr", "8c", 0.25, 0.25, 0.25], ["Rb", "4a", 0, 0, 0], ["Ru", "4b", 0.5, 0.5, 0.5], ["F", "24e", 0.2856, 0, 0]], "relaxed_in": "r²SCAN", "before_relaxation": {"source": "a guess, made by putting other elements into another crystal's structure, with its cell estimated from like compounds, by learned potentials and a fit to DFT's volumes", "space_group": "Fm-3m", "cell": {"a": 9.396}, "sites": [["Fr", "8c", 0.25, 0.25, 0.25], ["Rb", "4a", 0, 0, 0], ["Ru", "4b", 0.5, 0.5, 0.5], ["F", "24e", 0.2834, 0, 0]]}}, "values": {"formation_energy_eV_per_atom": -2.608, "energy_above_hull_meV_per_atom": 0, "band_gap_eV": 0.81, "gap_is_direct": true, "least_direct_gap_eV": 0.81, "density_g_per_cm3": 6.04, "volume_Å3_per_atom": 20.52, "magnetic_order": "ferromagnetic", "kind_of_order_is_decided_in_this_method": false, "net_moment_μB_per_formula_unit": 1.0, "formation_energy_with_spin_orbit_eV_per_atom": -2.609, "band_gap_with_spin_orbit_eV": 0.79, "dimensions_of_bonding": 3, "is_polar": false, "nearest_neighbours_Å": {"Ru–F": 2.01, "Rb–F": 2.67, "Fr–F": 3.33}, "neighbours": {"Fr": "12 F at 3.33 Å [distorted FrF₁₂ cuboctahedron]", "Rb": "6 F at 2.67 Å [RbF₆ octahedron]", "Ru": "6 F at 2.01 Å [RuF₆ octahedron]", "F": "1 Ru at 2.01 Å, 1 Rb at 2.67 Å and 4 Fr at 3.33 Å"}, "lowest_mixture_of_other_formulas": [{"formula": "Fr3RuF7", "space_group": "P4/mbm", "share_of_atoms": 0.55, "formation_energy_eV_per_atom": -2.615, "structure_is_by_analogy": true}, {"formula": "Fr2RuF6", "space_group": "P-3m1", "share_of_atoms": 0.225, "formation_energy_eV_per_atom": -2.575, "structure_is_by_analogy": true}, {"formula": "RbF", "space_group": "Fm-3m", "share_of_atoms": 0.2, "formation_energy_eV_per_atom": -2.87, "structure_is_from": "the Materials Project"}, {"formula": "Ru", "share_of_atoms": 0.025}], "energy_above_that_mixture_meV_per_atom": -16}, "notes_on_the_results": {"notes": ["Another state ties with parallel spins, which are shown by convention.", "The lowest orders that were compared lie within 1 meV per magnetic atom of each other, so in this method the crystal would order only below about 10 K, if at all, unless other pairs of spins couple more strongly.", "The relaxed crystal is itself among the listed phases, one built by analogy with a form of Cs₂RbRuF₆.", "The magnetic order is undecided, since the lowest states are too close to rank with confidence.", "A distortion to a lower symmetry strains the crystal by up to 0.9% and shifts atoms by up to 0.03 Å, which is averaged out in the structure that is given. Before that averaging, Ru has 6 F (4 at 1.99 and 2 at 2.05 Å).", "The band gap is direct, at X. Both edges of the gap belong to the minority spin.", "Without a U, the gap in r²SCAN of a compound with moments on an open d shell can be several times too narrow."]}, "run_times": {"relaxation_and_ground_state": ["The learned potential PET-MAD, first guess at the structure, which DFT may not use (10 atoms): 12 s on 4 vCPUs (Intel Xeon).", "r²SCAN single point, 15 runs: from 4 s (10 atoms, 5×5×5 k-mesh, light settings) to 67 s (10 atoms, 432 k-points, spin-polarised) on 4 vCPUs, summing to 7.6 min.", "r²SCAN single point, 4 runs (20 atoms, spin-polarised): from 9 s to 26 s (both of those: 64 k-points, light settings) on 16 vCPUs, summing to 68 s.", "r²SCAN relaxation, 3 runs (spin-polarised, 5 steps): from 25 s (20 atoms, 49 k-points) to 28 s (10 atoms, 5×5×5 k-mesh) on 16 vCPUs (AMD EPYC), summing to 80 s.", "r²SCAN single point with band energies (10 atoms, 200 k-points, bands at 60 k-points, spin-polarised): 18 s on 16 vCPUs (Intel Xeon).", "r²SCAN single point with band energies, 2 runs (10 atoms, spin-polarised): 24 s (75 k-points, bands at 9 k-points) and 28 s (200 k-points, bands at 7 k-points) on 4 vCPUs (AMD EPYC).", "r²SCAN+SOC single point with band energies (10 atoms, 75 k-points, bands at 9 k-points): 48 s on 16 vCPUs (AMD EPYC).", "Together these used 92 vCPU-minutes."]}}